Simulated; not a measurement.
{"film": "amorphous In–Ga–Zn oxide (In:Ga:Zn = 3:1:2)", "defect": "two H in an oxygen vacancy", "method": "Plane-wave PAW DFT in VASP 6.6.1, with the potentials In_d, Ga_d_GW, Zn, O and H, at 450 eV, in a periodic amorphous cell of about 72 metal atoms, made self-consistent at the one k-point (¼, ¼, ¼). Each run begins with a rough one in PBEsol, which in a charged cell gives a BRMIX warning, as it starts from neutral atoms. Every run is a single point at a structure that r²SCAN relaxed in our DFT code, in a cell that a learned potential had quenched. A defect's structure is a minimum from a search about one site. It needn't be the lowest there, nor its charge the stable one. The cell has one defect for about 100 O, and a uniform background cancels any charge. Its O are matched to the perfect film's by the least movement, which also names any vacant site, and a distance from the defect is from the nearest of that site and its H. r²SCAN and LAK are meta-GGAs, and HSE06 is a screened hybrid. A quadrupole coupling, as NMR sees it, is C_Q = eQV_zz/h, where V_zz is the largest principal value in size of the electric field gradient at the nucleus, with the atoms at rest and no spin. η is that tensor's asymmetry, from 0 to 1, and near 1 the sign of C_Q means little. Q is 2.85783 for ²H, −25.58 for ¹⁷O, 772 for ¹¹⁵In, 107 for ⁷¹Ga and 122 for ⁶⁷Zn, in mb (Pyykkö, Mol. Phys. 116, 1328, 2018), the last good to 8%. The cores are frozen, so their polarisation is left out. The atoms described are any H, any hydroxyl's O, the nearest metal to any H on metal and, where electrons are trapped, the nearby metal or pair of metals whose spheres gain most s electrons in r²SCAN. Beside an H, those must also match the metals that hold the electrons in our DFT code. If that leaves no O or no metal, the most changed one is added, which is that within 4 Å whose 1s level the defect moves most, up or down. In, Ga and Zn count as bonded to O within 2.65, 2.35 and 2.5 Å, and to H within 2.45, 2.2 and 2.25, and H to O within 1.3.", "film's_making": "The film is modelled by 7 cubic, periodic and stoichiometric cells of 168 atoms, with no surface and no hydrogen of their own. A learned potential cooled each from a melt, at 10 K/ps from 1,900 to 700 K, at no pressure. 1 more of this film's cells was dropped for beginning to crystallise. r²SCAN relaxed the cells to zero pressure, though a cube keeps a shear stress of about 1 GPa, and aged them: it put a vacancy (neutral, and +2) or a proton at each O, or a hydride beside each metal atom, relaxed, undid that and relaxed again, and kept any form that was over 0.04 eV lower with no O–O or metal–metal bond. A wider search can still find lower ones. A sputtered or ALD film isn't made so, and its structure may differ.", "known_errors": "Against PySCF's r²SCAN with all electrons in 11 small molecules, the gradients at In, Ga and Zn were on average 10 to 12% too small with the usual potentials, and 2 to 4% with semicore ones, which free the next s and p shells. With either they were about 4% too small at O, and 3% too large at H. In four cells of amorphous InGaZnO₄, semicore potentials raised In's by 10%, Ga's by 9% and Zn's by 4%. No value here is corrected for that. In five defects' cells with the usual potentials, a cutoff of 600 eV or four k-points moved an element's in r²SCAN by under 1% on average. No larger cell was tried, and no second code has repeated a film.", "lab_check": "Against seven measured couplings of Zn, Ga and O in crystalline oxides and hydroxides, r²SCAN's median miss was 20%, which misses our bar of 15%, LAK's 20% and HSE06's 18%. r²SCAN's were 20 to 26% too small at three Ga, 43% at the one Zn, and up to 17% too large at three O. With semicore potentials, which we tried afterwards, its median miss was 18%. We found none at In or H, or in a film.", "series": "Quadrupole couplings: pairs of H in oxygen vacancies in amorphous In–Ga–Zn oxide (In:Ga:Zn = 3:1:2)", "cell": {"name": "cell 1, site 154", "atoms_with_no_defect": "In36 Ga12 Zn24 O96", "side_Å": 12.97, "film's_density_g/cm³": 6.19}, "charge": "0", "hydrogen_is": "two H on metals", "metals_about_the_vacant_site_in_the_perfect_film": "InGaZn2", "atoms_within_4_Å_of_the_defect_or_described_below,_by_their_numbers_in_this_cell,_xyz_in_Å": "the vacant site: -0.53 -0.05 1.41; H 167: 0.00 0.00 0.00; H 168: -0.97 0.11 2.19; Zn 68: -0.89 1.35 0.23; Zn 52: -2.07 -1.19 2.43; Ga 41: 0.57 0.40 2.93; In 17: 1.41 -1.27 -0.12; O 96: 1.40 -1.08 1.99; O 74: -0.55 1.58 4.16; O 89: 0.70 2.41 -0.59; O 112: -1.43 -1.64 -1.59; Ga 47: 2.16 1.72 0.32; O 160: -3.22 -0.30 3.82; O 161: 1.51 1.82 2.05; O 105: -2.44 1.39 -0.84; O 98: 3.01 0.13 -0.10; O 92: 1.61 -1.09 -2.35; O 76: -1.27 -2.89 2.67; O 110: 0.35 -3.05 0.21; O 83: -3.13 -1.65 0.82; O 128: -1.28 3.07 1.23; O 144: 1.47 -0.24 4.48; In 32: -2.29 0.85 5.25; Zn 49: -0.94 3.37 3.27; In 4: -3.08 -0.43 -1.60; Zn 54: 0.55 -3.36 2.16; Zn 57: -0.18 -1.97 -2.98; In 10: -1.87 -3.13 -0.17; Ga 39: 0.52 2.95 -2.34; O 81: 0.27 1.57 -3.48; Zn 59: -4.68 0.79 2.83; O 109: -4.37 1.91 1.37; O 79: -1.02 -2.02 5.55", "nuclei": [{"nucleus": "²H of atom 167", "is": "an H on metal", "neighbours_(and_how_many_O_each_metal_has)": "Zn at 1.63 Å (3 O), In at 1.90 Å (5 O); nearest O at 2.58 and 2.66 Å", "C_Q_MHz": {"r²SCAN": 0.088, "LAK": 0.091, "HSE06": 0.091}, "η": {"r²SCAN": 0.04, "LAK": 0.04, "HSE06": 0.04}}, {"nucleus": "²H of atom 168", "is": "an H on metal", "neighbours_(and_how_many_O_each_metal_has)": "Zn at 1.72 Å (3 O), Ga at 1.73 Å (4 O); nearest O at 2.50 and 2.65 Å", "C_Q_MHz": {"r²SCAN": 0.059, "LAK": 0.061, "HSE06": 0.062}, "η": {"r²SCAN": 0.43, "LAK": 0.42, "HSE06": 0.45}}, {"nucleus": "¹⁷O of atom 109", "is": "the most changed O within 4 Å", "neighbours_(and_how_many_O_each_metal_has)": "Zn at 1.86 Å (4 O), Zn at 1.90 Å (4 O), In at 2.07 Å (5 O)", "from_the_defect_Å": 3.94, "in_the_perfect_film": "Zn at 1.89 Å (4 O), Zn at 1.98 Å (4 O), Zn at 2.02 Å (4 O), In at 2.15 Å (5 O)", "moved_from_there_Å": 0.91, "in_the_perfect_film_in_r²SCAN": {"C_Q_MHz": 0.46, "η": 0.79}, "C_Q_MHz": {"r²SCAN": 6.03, "LAK": 5.59, "HSE06": 6.22}, "η": {"r²SCAN": 0.11, "LAK": 0.08, "HSE06": 0.14}}, {"nucleus": "⁶⁷Zn of atom 68", "is": "the nearest metal to an H on metal", "neighbours": "O at 1.89, 2.03 and 2.08 Å; H at 1.63 Å; nearest metal Ga at 2.99 Å", "from_the_defect_Å": 1.63, "in_the_perfect_film": "O at 1.89, 1.94, 1.96 and 2.02 Å; nearest metal Zn at 2.90 Å", "moved_from_there_Å": 1.13, "in_the_perfect_film_in_r²SCAN": {"C_Q_MHz": 17.9, "η": 0.19}, "C_Q_MHz": {"r²SCAN": 26.2, "LAK": 27.0, "HSE06": 26.9}, "η": {"r²SCAN": 0.51, "LAK": 0.51, "HSE06": 0.52}}, {"nucleus": "⁶⁷Zn of atom 52", "is": "the nearest metal to an H on metal", "neighbours": "O at 1.89, 1.98 and 2.01 Å; H at 1.72 Å; nearest metal Ga at 3.12 Å", "from_the_defect_Å": 1.72, "in_the_perfect_film": "O at 1.89, 1.99, 2.02 and 2.06 Å; nearest metal Zn at 2.90 Å", "moved_from_there_Å": 0.26, "in_the_perfect_film_in_r²SCAN": {"C_Q_MHz": -13.6, "η": 0.76}, "C_Q_MHz": {"r²SCAN": 16.5, "LAK": 16.5, "HSE06": -17.0}, "η": {"r²SCAN": 0.97, "LAK": 0.99, "HSE06": 0.99}}], "other_atoms_within_4_Å": {"columns": "the atom (and its neighbours), its distance from the defect in Å, C_Q in MHz in the perfect film in r²SCAN, the same here in r²SCAN, LAK and HSE06, and η here in r²SCAN", "rows": ["Ga 41 (4 O and 1 H, was 5 O) 1.73 -18.5 10.1 10.2 10.4 0.43", "In 17 (5 O and 1 H, was 5 O) 1.90 221 179 176 188 0.97", "O 96 (In2GaZn, was InGaZn2) 2.26 -2.54 4.00 3.76 4.19 0.50", "O 74 (InGaZn2) 2.50 2.04 -2.13 -2.03 -2.29 0.77", "O 89 (Ga3Zn, was InGa2) 2.58 6.12 3.65 3.46 3.77 0.80", "O 112 (In2Zn, was In3Zn) 2.70 -1.84 5.77 5.41 5.98 0.13", "Ga 47 (4 O) 2.78 -11.0 20.9 21.0 21.5 0.45", "O 160 (In2Zn2) 2.81 1.71 -1.17 -1.03 -1.31 0.82", "O 161 (InGa2) 2.85 6.38 6.17 5.83 6.40 0.53", "O 105 (In2Zn) 2.94 3.38 4.43 4.08 4.66 0.06", "O 98 (In2GaZn, was InGaZn) 3.01 3.08 4.50 4.15 4.74 0.44", "O 92 (In3Zn) 3.05 3.50 4.06 3.80 4.29 0.20", "O 76 (InZn2) 3.05 4.50 4.30 4.04 4.47 0.86", "O 110 (In2Zn2) 3.07 2.29 -1.54 -1.43 -1.69 0.45", "O 83 (InGaZn, was In2GaZn) 3.10 3.54 3.98 3.74 4.13 0.80", "O 128 (InGaZn2) 3.12 -3.09 -2.62 -2.63 -2.66 0.49", "O 144 (In3Ga) 3.36 -2.95 -2.84 2.78 -2.92 0.99", "In 32 (5 O, was 6 O) 3.42 -151 218 216 230 0.56", "Zn 49 (4 O) 3.44 16.2 18.1 18.4 18.5 0.64", "In 4 (5 O, was 6 O) 3.49 261 320 319 336 0.20", "Zn 54 (5 O, was 4 O) 3.56 -17.7 -16.7 -17.0 -17.4 0.96", "Zn 57 (4 O, was 5 O) 3.58 -15.2 16.7 17.1 17.4 0.66", "In 10 (6 O) 3.65 209 -289 -288 -305 0.84", "Ga 39 (4 O) 3.80 10.2 11.1 11.2 11.5 0.56", "O 81 (In2Ga) 3.83 5.38 5.73 5.23 6.02 0.33", "Zn 59 (4 O) 3.83 29.2 25.9 26.3 26.3 0.75", "O 79 (In3, was In4) 3.98 3.02 -2.92 -2.71 3.13 0.96"]}, "run_times": ["r²SCAN ground state, with core levels and field gradients, in VASP, 2 runs (168 to 169 atoms): 405 to 529 s each on 16 vCPUs (AMD EPYC).", "LAK ground state, with core levels and field gradients, in VASP (169 atoms): 1,109 s on 16 vCPUs (AMD EPYC).", "HSE06 ground state, with core levels and field gradients, in VASP (169 atoms): 2,507 s on 16 vCPUs (AMD EPYC)."]}